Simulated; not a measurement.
{"formula": "LaZnAsSe", "space_group": "R-3m", "property": "lattice thermal conductivity", "of": {"temperature_K": 600}, "method": {"name": "the phonons' Boltzmann equation with three-phonon, four-phonon and isotope scattering, and wave-like tunnelling between branches, on forces from r²SCAN+rVV10", "program": "The DFT code, phono3py 4.13 and FourPhonon 1.3, with our own scripts for the force constants", "known_error": "In our tests near 300 K, some in PBEsol, crystals that were too anharmonic for this method or had imaginary modes came out at 0.3 to 4 times the measured value."}, "notes": ["The crystal is taken as perfectly ordered, and any mixing of its elements on one kind of site, as in a solid solution, would usually lower the conductivity, and greatly if their masses differ widely.", "Wavevectors q are in the reciprocal axes of the conventional cell."], "caution": "Some of these results are doubtful; see the notes after them.", "structure": {"cell": {"a": 4.312, "c": 39.488}, "sites": [["La", "6c", 0, 0, 0.093], ["Zn", "6c", 0, 0, 0.3096], ["As", "6c", 0, 0, 0.3745], ["Se", "6c", 0, 0, 0.2048]], "relaxed_in": "r²SCAN+rVV10", "starting_structure": "a calculated one from the Alexandria database"}, "values": {"conductivity_W_per_m_K": null}, "ground_state": {"method": "r²SCAN+rVV10", "program": "dft", "energy_above_hull_meV_per_atom": 128, "magnetic_order": "none"}, "notes_on_the_results": {"notes": ["The conductivity isn't settled, since in displacements as large as thermal motion's at 600 K the cubic forces are 32.4% of the harmonic ones, and we trust force constants of the lattice at rest only up to 30%. Its phonons' widths are on average 5.3% of their frequencies. The fitted force constants give no imaginary phonon.", "The solution itself came to 1.24 W/(m K), as a mean over directions. That and the figures below may be far off, and count as no values. In our tests, crystals that were too anharmonic mostly came out at 0.4 to 0.9 times their measured conductivities, but CuI at 4 times. The force constants were fitted to the forces in 108 randomly displaced supercells, with Born charges found by perturbation theory with r²SCAN.", "By direction, the solution came to 1.65 W/(m K) in the plane of a and b, and 0.42 along c. The lowest isn't settled, since much of it is tunnelling between modes, which this method overestimates across weakly bound layers or chains.", "The heat capacity is 1.55 MJ/(m³ K). In displacements as large as classical thermal motion's, the cubic forces are 32% of the harmonic ones. The strongest bonds set that figure, which says little of a loosely held atom. Over all the modes, most of which carry little heat, the phonons' widths are on average 5.3% of their frequencies. Four-phonon collisions make 13% of the scattering of those that carry the heat.", "Half of the heat is carried by phonons below 32 cm⁻¹, and nine tenths below 78, in a spectrum that reaches 218 and whose widest gap runs from 130 to 154. Half is carried by free paths of over 14 nm, in modes that hold 1.3% of the heat capacity. Half is carried by phonons that are faster than 1.7 km/s, and half by those that live longer than 6.5 ps. These medians follow whichever modes still carry the heat, so more scattering can raise them.", "By frequency, in steps of 20 cm⁻¹ from zero, the shares of the heat are 23, 34, 19, 15, 4 and 2%, with 4% above 120. By branch, counted from the lowest at each wavevector, the first 6 carry 20, 19, 28, 10, 8 and 4%, and the other 18 together 11%.", "These are the 8 modes with the largest shares of the heat on this mesh of 1,521 wavevectors, each with its number of equivalent wavevectors, its frequency, speed and lifetime, and their joint share: branch 3 at q = (1/13, 0, 0), ×6, 27 cm⁻¹, 3.8 km/s, 18 ps, 4.0%; branch 3 at q = (0, 1/13, 1/3), ×6, 28 cm⁻¹, 3.8 km/s, 19 ps, 3.6%; branch 3 at q = (1/13, 0, 1/3), ×6, 27 cm⁻¹, 3.6 km/s, 14 ps, 2.5%; branch 1 at q = (1/13, 0, 0), ×6, 11 cm⁻¹, 1.7 km/s, 46 ps, 2.1%; branch 2 at q = (1/13, 0, 1/3), ×6, 15 cm⁻¹, 2.1 km/s, 32 ps, 1.9%; branch 2 at q = (1/13, 0, 0), ×6, 15 cm⁻¹, 2.1 km/s, 26 ps, 1.8%; branch 3 at q = (0, 1/13, 2/3), ×6, 29 cm⁻¹, 3.4 km/s, 14 ps, 1.7%; branch 1 at q = (1/13, 0, 1/3), ×6, 11 cm⁻¹, 1.5 km/s, 51 ps, 1.6%. The modes nearest Γ also stand for the longer waves that the mesh misses, so their shares, and those of the lowest frequencies, depend on the mesh.", "It would be 14% higher without four-phonon scattering, the same with one isotope of each element, and 2% lower by relaxation times, which treat every collision as resisting the flow. Tunnelling between modes gives 10% of it, or 0.12 W/(m K), which is left out of the shares of the heat above. Our own correction for the longest sound waves, which phono3py's mesh samples poorly, gives 8% of the conductivity. In grains of 100 nm, whose walls scatter every phonon, it is 1.00 W/(m K), or 81% as much. That includes 0.12 W/(m K) of tunnelling, which was calculated again with the walls' scattering added to the modes' widths. Of the heat in those grains, tunnelling aside, half is carried below 41 cm⁻¹ and nine tenths below 84, and the lowest three branches carry 60%. Tunnelling isn't calculated again for the mean values without four-phonon scattering and with one isotope of each element, but is held at 0.12 W/(m K).", "By the fitted force constants, the lowest optical mode at Γ is 30 cm⁻¹, moving the atoms mostly perpendicular to c, with 48% of its kinetic energy on La, 24% on Se, 17% on As and 11% on Zn; and the lowest mode of the waves that double the cell, at q = (0, 0, 3/2), is 13 cm⁻¹, moving the atoms mostly perpendicular to c, with 37% of its kinetic energy on La, 22% on As, 20% on Se and 20% on Zn. Under 40 cm⁻¹ the fit can be off by tens of cm⁻¹, and can hide a weak instability. A mode can be low because its atoms are heavy, so these shares needn't show which atom is held most loosely.", "At 600 K its phonons are strongly damped. Heat then also shifts their frequencies, which is left out, and can change the value by a third or more.", "A separate calculation of its harmonic spectrum, by frozen waves, found no imaginary mode at its own wavevectors.", "The remaining notes are on the crystal's structure and ground state.", "In r²SCAN+rVV10, a gap as narrow as this crystal's is often half the real one, or less."]}, "run_times": {"this_property": ["Drawing of randomly displaced supercells: 1 s on 4 vCPUs (AMD EPYC).", "r²SCAN+rVV10 single point, 112 runs: from 12 s (32 atoms, 24 k-points) to 2.4 min (40 atoms, 48 k-points) on 16 vCPUs, summing to 51 min.", "r²SCAN DFPT permittivity and Born charges with their ground state (8 atoms, 196 k-points, further k-points of its own for the field's response): 71 s on 16 vCPUs (Intel Xeon).", "phono3py and FourPhonon, phonon Boltzmann transport with three-phonon scattering and randomly sampled four-phonon processes, after a fit of force constants to given forces (8 atoms, 1,521 three-phonon q-points): 5.1 min on 16 vCPUs (AMD EPYC).", "Together these used 15 vCPU-hours."]}}